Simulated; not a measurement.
{"formula": "Y3RhGa3Ge2", "space_group": "P-62m", "property": "relaxed structure and formation energy", "method": {"name": "r²SCAN", "program": "dft", "known_error": "On alloys and other crystals with few anions or none in our tests, it missed measured formation enthalpies by 0.05 eV per atom and volumes by 1.5% on average. Its competing phases and elements may have used any of our builds. Put on one zero, their energies agreed within 0.13 meV per atom in nine of ten, but about one magnetic run in fifty ended in another state."}, "notes": ["A learned potential took the relaxation's first steps, and DFT finished it. No distortion of lower symmetry was looked for, except any that an order of spins or orbitals brings, so the crystal may be unstable against one.", "The hull is built from a list of measured and predicted phases of these elements, in the same method. Most of those were relaxed by a learned potential and then loosely by DFT, which in a few left the potential's cell as it was.", "In our tests the cohesive energies of 22 transition metals missed by 0.4 eV per atom on average, and a compound carries its elements' errors in proportion.", "The states at the Fermi level are averaged over about 0.1 eV.", "The formation energy is relative to hcp Y (ferromagnetic in r²SCAN, unlike the real metal; the moments lower that metal by about 40 meV per Y atom), fcc Rh, α-Ga and diamond Ge.", "Our list of phases has no other structure of this formula, so none was compared."], "structure": {"cell": {"a": 6.95, "c": 4.2}, "sites": [["Y", "3f", 0.4101, 0, 0], ["Rh", "1a", 0, 0, 0], ["Ga", "3g", 0.7688, 0, 0.5], ["Ge", "2d", "1/3", "2/3", 0.5]], "relaxed_in": "r²SCAN", "before_relaxation": {"source": "a calculated one from the Alexandria database", "space_group": "P-62m", "cell": {"a": 7.007, "c": 4.21}, "sites": [["Y", "3f", 0.4099, 0, 0], ["Rh", "1a", 0, 0, 0], ["Ga", "3g", 0.7674, 0, 0.5], ["Ge", "2d", "1/3", "2/3", 0.5]]}}, "values": {"formation_energy_eV_per_atom": -0.899, "energy_above_hull_meV_per_atom": 0, "cohesive_energy_eV_per_atom": 4.69, "band_gap_eV": 0.0, "states_at_fermi_level_per_eV_per_atom": 0.25, "unenhanced_sommerfeld_coefficient_mJ_per_K2_per_mol_of_atoms": 0.6, "density_g_per_cm3": 6.84, "volume_Å3_per_atom": 19.52, "magnetic_order": "none", "dimensions_of_bonding": 3, "is_polar": false, "nearest_neighbours_Å": {"Rh–Ga": 2.64, "Ga–Ge": 2.74, "Y–Rh": 2.85}, "neighbours": {"Y": "1 Rh at 2.85 Å, 4 Ge at 2.97 Å, 6 Ga (4 at 3.25 and 2 at 3.26 Å) and 4 Y at 3.64 Å", "Rh": "6 Ga at 2.64 Å and 3 Y at 2.85 Å", "Ga": "2 Rh at 2.64 Å, 2 Ge at 2.74 Å, 2 Ga at 2.78 Å and 6 Y (4 at 3.25 and 2 at 3.26 Å)", "Ge": "3 Ga at 2.74 Å and 6 Y at 2.97 Å"}, "lowest_mixture_of_other_formulas": [{"formula": "Y2Rh3Ga9", "space_group": "Cmcm", "share_of_atoms": 0.311, "formation_energy_eV_per_atom": -0.766, "structure_is_from": "the Materials Project"}, {"formula": "Y3RhGe3", "space_group": "C2/m", "share_of_atoms": 0.311, "formation_energy_eV_per_atom": -1.012, "structure_is_by_analogy": true}, {"formula": "YGa2", "space_group": "P6/mmm", "share_of_atoms": 0.2, "formation_energy_eV_per_atom": -0.773, "structure_is_from": "the Materials Project"}, {"formula": "YGe", "space_group": "Cmcm", "share_of_atoms": 0.178, "formation_energy_eV_per_atom": -0.977, "structure_is_from": "the Materials Project"}], "energy_above_that_mixture_meV_per_atom": -18}, "notes_on_the_results": {"notes": ["The relaxed crystal is itself among the listed phases, one from Alexandria.", "No lower state came from starting with parallel spins."]}, "run_times": {"relaxation_and_ground_state": ["The learned potential PET-MAD, first guess at the structure, which DFT may not use (9 atoms): 14 s on 4 vCPUs (AMD EPYC).", "r²SCAN single point, 5 runs (9 atoms): from 11 s (225 k-points, light settings) to 20 s (588 k-points) on 4 vCPUs (AMD EPYC), summing to 84 s.", "r²SCAN relaxation (9 atoms, 324 k-points, 5 steps): 23 s on 4 vCPUs (AMD EPYC).", "r²SCAN single point with band energies (9 atoms, 360 k-points, bands at 134 k-points): 14 s on 16 vCPUs (AMD EPYC).", "Together these used 12 vCPU-minutes."]}}